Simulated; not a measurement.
{"material": "amorphous SiO₂/largely crystalline HfO₂ with an oxide layer of 50% V and 50% Y", "family": "dipole layers between amorphous silica and largely crystalline hafnia", "design": {"dopant": "V", "codopant": "Y", "share": 50}, "added_cations_1e14_per_cm2": {"V": 3.63, "Y": 3.63}, "method": "Learned potentials made this structure. NEP89 quenched the two films, and PET-MAD relaxed them, and then, with every mass set to 25 u, melted the middle of the stack at 5000 K, held it at 3200 K for 4.5 ps, cooled it to 1400 K in 9 ps and then to 100 K, and relaxed it. r²SCAN at 500 eV (PAW, Γ point, dipole correction) then relaxed it for up to 12 steps, towards 0.12 eV/Å. Atoms tagged 0 stayed where the potentials put them, and those tagged 2 moved as one body. The undoped stacks' and crystalline oxides' values were calculated beforehand in the DFT code, with the same PAW files. A threshold shift is the vacuum step of a blank, which is the same stack with a layer of HfO₂, less this stack's.", "check_against_measurements": "This method missed its check: for six elements, differences between mean shifts were 0.32 V off, where 0.25 was allowed and predicting no change gives 0.44. That supports a large change's direction, and not its size. The other quantities are unchecked. No measured shift was compared for V. Measured with Y alone, in other stacks: −0.14 V for 0.1 nm of its oxide, and −0.22 V for 0.7 nm (Zheng et al., IEEE Transactions on Electron Devices, 2022).", "limits": "There is no silicon channel, gate metal or fixed charge, and the layer was put at the interface by hand. The potentials have no explicit long-range electrostatics. PET-MAD's energies favour large dipoles more than r²SCAN's do, so it probably exaggerates differences between layers. The slab's free faces can set its gap. The melt's height is fixed by an assumed volume for each oxide, which the added thickness mostly repeats.", "note": "This is one small glass. Its step scatters from glass to glass by 0.6 to 1.2 V, depending on the layer, so only the mean of many is a prediction. A state's shares are as the DFT code divides it among the atoms, and another division would give other shares.", "zero_of_the_shifts": "The blank only adds HfO₂ to HfO₂, which should shift nothing, yet its vacuum step lies 0.26 ± 0.05 V from that of the stack with no layer, for an unknown cause. So the zero of these shifts is unsure by about that much, and those from the blank were mostly more negative than the measured ones. This layer's mean shift is negative from the blank and positive from the stack with no layer, so the calculation doesn't show which way it moves a threshold.", "threshold_shift_of_all_cells_V": {"mean": -0.261, "standard_error": 0.068, "cells": 127, "mean_from_the_stack_with_no_layer": 0.007}, "r2SCAN": {"vacuum_step_hafnia_less_silica_eV": -0.378, "slab_gap_eV": 0.986, "highest_filled_state_shares": {"Si": 0.0, "O": 0.96, "Hf": 0.04, "Y": 0.0, "V": 0.0}, "lowest_empty_state_shares": {"Si": 0.0, "O": 0.28, "Hf": 0.02, "Y": 0.01, "V": 0.69}, "threshold_shift_V": -1.644, "largest_force_left_eV_per_angstrom": 0.102, "dopants": {"V": {"effective_coordination_number": 3.75, "oxygen_bond_angstrom": 1.705, "share_of_its_oxygens_on_Si": 0.19, "share_of_its_oxygens_on_Hf": 0.75}, "Y": {"effective_coordination_number": 5.38, "oxygen_bond_angstrom": 2.275, "share_of_its_oxygens_on_Si": 0.45, "share_of_its_oxygens_on_Hf": 0.6}}, "Si_O_Si_bridges": 41, "oxygens_on_one_Si": 14, "O_O_bonds": 0}, "structure_from_the_learned_potentials": {"cell_angstrom": [10.5, 10.5, 30.0], "elements": "Si O Si O Si O Si Si O O O Si O Si O O O Si O O O O Si O Si O O O O Si O O O O O O Si Si Si Si Si O O O O O Si O O O O O O O O O Si O O O Si Si O O O Si O Si O O Si Si O O Hf Hf O O Hf O Hf O O O O Hf Hf O Hf O Hf O O Hf O O O O O Hf O Hf O O O O Hf O O O O Hf O O Hf O O Hf Hf O O Hf O Hf Hf O Hf O O O Hf O O O Hf O O O O O O Hf Hf O Y O O O V O O V Y V O O O O O V Y O O O O O O Y", "tags": "010100001111110111111101100110010010111010000111100000100001010011010010121221122121122112221112211121211111221211112211122212121221221222121222111111111111111111111111", "positions_angstrom": [[3.743, 9.258, 7.482], [3.653, 1.745, 11.148], [0.996, 9.025, 6.641], [3.676, 9.982, 12.231], [5.669, 6.847, 7.648], [3.729, 0.395, 7.696], [1.188, 6.043, 6.321], [9.689, 3.949, 6.09], [7.081, 9.688, 12.637], [0.276, 7.286, 13.241], [9.822, 1.78, 13.367], [8.726, 0.873, 9.496], [1.285, 8.195, 10.802], [1.561, 4.391, 11.03], [6.398, 7.084, 9.074], [5.814, 5.031, 13.187], [7.583, 3.196, 12.463], [8.441, 2.627, 13.742], [0.238, 4.547, 10.103], [8.292, 9.914, 10.055], [5.346, 3.646, 11.034], [1.205, 3.525, 12.299], [3.985, 4.706, 6.443], [1.355, 0.803, 12.331], [2.681, 0.519, 11.437], [5.349, 4.508, 5.517], [6.988, 3.467, 7.351], [9.514, 1.511, 10.802], [8.541, 3.657, 18.259], [10.188, 5.199, 8.756], [9.614, 4.097, 7.717], [4.885, 5.721, 15.567], [8.946, 6.193, 9.04], [3.477, 3.138, 6.681], [1.961, 5.871, 11.554], [4.702, 2.614, 8.763], [6.527, 4.29, 11.896], [4.828, 4.533, 14.395], [4.131, 2.991, 10.231], [4.295, 1.884, 7.378], [10.221, 0.83, 12.113], [2.595, 9.152, 6.333], [4.532, 5.652, 7.693], [8.241, 4.316, 5.385], [0.747, 9.041, 8.252], [2.815, 3.924, 10.102], [1.476, 7.259, 12.106], [8.147, 7.689, 11.152], [4.786, 8.541, 16.857], [8.18, 1.117, 6.346], [0.695, 7.567, 5.974], [9.844, 1.242, 8.356], [0.072, 10.287, 6.153], [0.232, 5.026, 5.504], [2.026, 0.026, 10.047], [2.716, 5.594, 5.918], [6.854, 4.629, 6.199], [5.634, 1.477, 6.566], [7.288, 1.22, 8.757], [9.652, 9.805, 12.231], [9.772, 1.103, 6.704], [8.21, 9.278, 11.567], [5.046, 8.304, 7.146], [3.22, 8.6, 8.875], [7.304, 5.329, 10.945], [7.68, 6.607, 10.012], [6.85, 6.189, 6.709], [1.782, 9.031, 9.498], [0.929, 5.877, 7.932], [10.278, 2.436, 5.906], [7.082, 0.376, 18.62], [7.044, 1.832, 7.261], [3.444, 6.587, 18.576], [3.023, 3.082, 22.603], [1.985, 2.097, 18.006], [1.774, 6.574, 24.189], [5.877, 4.829, 24.613], [9.46, 1.264, 20.882], [8.915, 8.052, 17.41], [0.627, 4.825, 24.615], [1.774, 3.077, 24.189], [9.172, 3.891, 14.452], [8.272, 3.076, 22.603], [3.366, 9.548, 18.57], [3.242, 4.41, 14.212], [9.686, 8.325, 23.085], [7.024, 3.077, 24.19], [5.288, 8.319, 14.27], [8.584, 3.034, 20.496], [0.63, 8.325, 24.609], [4.436, 8.329, 23.085], [5.551, 10.078, 22.799], [0.338, 2.902, 19.25], [4.854, 8.212, 18.933], [10.197, 7.884, 15.772], [0.629, 1.327, 24.612], [8.271, 6.58, 22.602], [6.508, 0.962, 17.222], [7.932, 6.243, 16.377], [3.252, 10.316, 20.489], [3.07, 4.83, 24.561], [7.094, 5.138, 18.392], [0.3, 6.573, 22.799], [7.012, 1.676, 19.68], [1.675, 0.449, 17.086], [8.411, 6.727, 18.941], [10.123, 10.043, 19.955], [8.614, 10.194, 18.495], [0.302, 3.077, 22.799], [3.02, 10.076, 22.601], [4.186, 8.53, 20.826], [9.687, 4.825, 23.086], [9.533, 4.801, 20.84], [9.873, 8.372, 20.997], [3.081, 9.685, 16.498], [1.433, 0.374, 19.906], [8.321, 1.33, 24.561], [1.773, 10.075, 24.186], [6.06, 7.308, 16.007], [0.438, 3.074, 16.7], [6.222, 9.624, 19.165], [9.687, 1.328, 23.085], [5.878, 1.327, 24.614], [7.022, 6.578, 24.188], [5.236, 2.905, 19.902], [3.071, 8.327, 24.56], [10.141, 6.602, 20.057], [3.071, 1.329, 24.554], [5.968, 6.725, 18.035], [8.318, 4.828, 24.558], [4.436, 4.828, 23.086], [2.408, 7.671, 15.972], [8.322, 8.328, 24.561], [8.271, 10.079, 22.604], [4.926, 2.201, 16.646], [5.55, 3.078, 22.8], [3.021, 6.578, 22.602], [5.879, 8.33, 24.612], [0.112, 5.544, 18.115], [0.298, 10.076, 22.799], [1.558, 5.985, 20.408], [4.439, 1.327, 23.083], [7.025, 10.077, 24.19], [5.55, 6.579, 22.798], [2.745, 5.37, 16.437], [2.966, 2.927, 16.386], [7.494, 8.824, 16.112], [4.431, 1.334, 20.969], [1.195, 8.086, 14.804], [4.205, 4.598, 20.633], [6.869, 4.229, 20.199], [10.247, 3.89, 18.008], [6.559, 10.333, 14.729], [4.29, 8.427, 12.816], [4.808, 7.523, 11.647], [0.946, 5.336, 15.212], [5.604, 3.751, 17.992], [10.48, 8.366, 18.617], [1.542, 9.673, 14.793], [2.933, 5.386, 19.676], [1.243, 3.286, 14.366], [7.6, 1.61, 14.613], [2.473, 4.236, 18.52], [3.924, 1.854, 18.586], [5.479, 3.227, 15.076], [4.373, 0.455, 15.646], [2.609, 7.763, 13.217], [9.483, 5.94, 14.701]]}, "structure_after_r2SCAN": {"cell_angstrom": [10.5, 10.5, 30.0], "elements": "Si O Si O Si O Si Si O O O Si O Si O O O Si O O O O Si O Si O O O O Si O O O O O O Si Si Si Si Si O O O O O Si O O O O O O O O O Si O O O Si Si O O O Si O Si O O Si Si O O Hf Hf O O Hf O Hf O O O O Hf Hf O Hf O Hf O O Hf O O O O O Hf O Hf O O O O Hf O O O O Hf O O Hf O O Hf Hf O O Hf O Hf Hf O Hf O O O Hf O O O Hf O O O O O O Hf Hf O Y O O O V O O V Y V O O O O O V Y O O O O O O Y", "tags": "010100001111110111111101100110010010111010000111100000100001010011010010121221122121122112221112211121211111221211112211122212121221221222121222111111111111111111111111", "positions_angstrom": [[3.743, 9.258, 7.482], [3.601, 1.784, 11.131], [0.996, 9.025, 6.641], [3.606, 9.994, 12.132], [5.669, 6.847, 7.648], [3.729, 0.395, 7.696], [1.188, 6.043, 6.321], [9.689, 3.949, 6.09], [7.0, 9.81, 12.452], [0.159, 7.27, 13.049], [9.769, 1.813, 13.315], [8.72, 0.85, 9.469], [1.256, 8.209, 10.743], [1.539, 4.347, 10.951], [6.398, 7.084, 9.074], [5.805, 5.147, 13.075], [7.489, 3.174, 12.37], [8.371, 2.65, 13.652], [0.179, 4.502, 10.091], [8.352, 9.853, 9.955], [5.255, 3.717, 11.009], [1.24, 3.42, 12.177], [3.985, 4.706, 6.443], [1.288, 0.776, 12.274], [2.615, 0.56, 11.381], [5.349, 4.508, 5.517], [6.988, 3.467, 7.351], [9.441, 1.501, 10.789], [8.306, 3.818, 17.938], [10.188, 5.199, 8.756], [9.614, 4.097, 7.717], [4.788, 5.779, 15.408], [8.946, 6.193, 9.04], [3.477, 3.138, 6.681], [1.908, 5.84, 11.45], [4.702, 2.614, 8.763], [6.482, 4.317, 11.828], [4.711, 4.648, 14.195], [4.082, 3.013, 10.196], [4.295, 1.884, 7.378], [10.161, 0.826, 12.093], [2.595, 9.152, 6.333], [4.532, 5.652, 7.693], [8.241, 4.316, 5.385], [0.747, 9.041, 8.252], [2.769, 3.921, 9.978], [1.413, 7.22, 12.0], [8.097, 7.689, 11.16], [4.571, 8.697, 16.53], [8.18, 1.117, 6.346], [0.695, 7.567, 5.974], [9.844, 1.242, 8.356], [0.072, 10.287, 6.153], [0.232, 5.026, 5.504], [1.995, 0.069, 9.976], [2.716, 5.594, 5.918], [6.854, 4.629, 6.199], [5.634, 1.477, 6.566], [7.288, 1.22, 8.757], [9.584, 9.808, 12.214], [9.772, 1.103, 6.704], [8.168, 9.3, 11.491], [5.046, 8.304, 7.146], [3.22, 8.6, 8.875], [7.309, 5.31, 10.882], [7.68, 6.613, 9.996], [6.85, 6.189, 6.709], [1.784, 9.054, 9.477], [0.929, 5.877, 7.932], [10.278, 2.436, 5.906], [6.807, 0.52, 18.334], [7.044, 1.832, 7.261], [3.244, 6.695, 18.258], [2.702, 3.251, 22.237], [1.692, 2.208, 17.797], [1.453, 6.743, 23.823], [5.556, 4.998, 24.247], [9.18, 1.42, 20.536], [8.696, 8.206, 17.162], [0.307, 4.994, 24.25], [1.454, 3.245, 23.823], [9.072, 3.952, 14.302], [7.952, 3.245, 22.237], [3.099, 9.701, 18.236], [3.126, 4.623, 13.973], [9.365, 8.493, 22.719], [6.704, 3.246, 23.824], [5.243, 8.319, 13.971], [8.337, 3.199, 20.152], [0.309, 8.494, 24.244], [4.116, 8.497, 22.719], [5.231, 10.247, 22.434], [0.061, 3.082, 19.024], [4.603, 8.376, 18.613], [9.975, 7.952, 15.524], [0.309, 1.496, 24.246], [7.95, 6.749, 22.237], [6.212, 1.058, 16.929], [7.711, 6.349, 16.109], [2.992, 10.473, 20.151], [2.75, 4.999, 24.195], [6.848, 5.28, 18.062], [-0.021, 6.742, 22.434], [6.75, 1.847, 19.351], [1.452, 0.658, 16.703], [8.168, 6.897, 18.657], [9.867, 10.226, 19.639], [8.339, 10.351, 18.219], [-0.019, 3.246, 22.433], [2.7, 10.245, 22.236], [3.874, 8.673, 20.478], [9.366, 4.994, 22.72], [9.269, 4.965, 20.508], [9.582, 8.56, 20.65], [2.825, 9.824, 16.2], [1.192, 0.6, 19.506], [8.001, 1.499, 24.195], [1.452, 10.244, 23.82], [5.886, 7.44, 15.76], [0.202, 3.2, 16.482], [5.938, 9.796, 18.91], [9.366, 1.496, 22.719], [5.558, 1.496, 24.249], [6.702, 6.746, 23.822], [4.986, 3.072, 19.611], [2.751, 8.496, 24.194], [9.865, 6.768, 19.796], [2.75, 1.498, 24.188], [5.769, 6.915, 17.789], [7.998, 4.997, 24.192], [4.116, 4.997, 22.72], [2.195, 7.761, 15.82], [8.001, 8.496, 24.195], [7.95, 10.247, 22.238], [4.637, 2.314, 16.378], [5.23, 3.246, 22.435], [2.701, 6.746, 22.237], [5.559, 8.499, 24.246], [-0.175, 5.742, 17.834], [-0.023, 10.245, 22.433], [1.306, 6.215, 20.06], [4.118, 1.496, 22.718], [6.704, 10.246, 23.824], [5.23, 6.748, 22.432], [2.619, 5.496, 16.203], [2.708, 3.085, 16.1], [7.296, 8.96, 15.852], [4.174, 1.48, 20.62], [0.988, 8.086, 14.631], [3.942, 4.758, 20.328], [6.616, 4.394, 19.87], [10.022, 4.076, 17.754], [6.339, 10.475, 14.522], [4.165, 8.397, 12.608], [4.639, 7.528, 11.391], [0.783, 5.472, 15.022], [5.343, 3.89, 17.683], [10.266, 8.578, 18.304], [1.311, 9.676, 14.534], [2.671, 5.547, 19.378], [1.157, 3.372, 14.267], [7.532, 1.655, 14.538], [2.177, 4.384, 18.244], [3.652, 2.012, 18.292], [5.27, 3.256, 14.779], [4.104, 0.584, 15.333], [2.536, 7.729, 13.108], [9.283, 6.006, 14.481]]}, "run_times": ["melt and quench of 2 cells with the learned potential PET-MAD, 64 runs (168 atoms): 2,280 to 5,525 s each on 4 vCPUs (AMD EPYC, Intel Xeon).", "r²SCAN relaxation, 128 runs (168 atoms): 89 to 735 s each on 16 vCPUs (AMD EPYC, Intel Xeon).", "HSE06 single point, 4 runs (168 atoms): 454 to 712 s each on 16 vCPUs (AMD EPYC)."]}